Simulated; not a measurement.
{"formula": "LaCuO2", "space_group": "R-3m", "property": "the optical frequencies, with the atoms that move in each", "method": {"name": "lattice dynamics at Γ, starting from the crystal as relaxed in LAK", "program": "VASP 6.6.1", "run_in": "LAK", "as_run": ["VASP calculated the vibrations at Γ from displacements in LAK, for the relaxed crystal."], "in_general": "The harmonic frequencies at the zone centre of the primitive cell are calculated in the ground state's own method and magnetic order, for a metal or an insulator. They leave out the longitudinal shift, anharmonicity and the rest of the zone, so they can't show that a crystal is stable. Against 15 or more crystals' measurements, r²SCAN's and HSE06's highest frequency was typically 2 or 3% off, more if soft. Our DFT code gives the force constants, or VASP the forces on displaced atoms, from which our own scripts take them. The scripts impose the crystal's symmetry and the acoustic sum rule, and find the modes."}, "notes": ["VASP calculated the vibrations at Γ from displacements in LAK, for the relaxed crystal."], "values": {"lowest_optical_vibration_at_Γ_in_cm⁻¹": 111, "highest_vibration_at_Γ_without_the_longitudinal_shift_in_cm⁻¹": 628}, "structure": {"cell": {"a": 3.882, "c": 17.182}, "sites": [["La", "3a", 0, 0, 0], ["Cu", "3b", 0, 0, 0.5], ["O", "6c", 0, 0, 0.3939]], "relaxed_in": "LAK", "starting_structure": "a measured one from the Crystallography Open Database"}, "notes_on_the_results": {"notes": ["Optical vibrations at Γ in cm⁻¹, each with the element that has the largest share of its kinetic energy: 111 (×2, 66% Cu), 196 (43% Cu), 266 (×2, 86% O), 292 (×2, 100% O), 585 (70% O), 628 (100% O). In a polar crystal these are the transverse frequencies.", "Each element's frequency in cm⁻¹, if one of its atoms moved in every primitive cell, all in step, with the other atoms held, as a root mean square over sites and directions: La 106, Cu 221 and O 394. That leaves out the forces between an atom and its own copies, the nearest 3.9 Å away, so an atom that moved alone could be far faster. The root mean square of all the frequencies at Γ, with the three acoustic ones as zero, is 304 cm⁻¹."]}, "run_times": {"this_calculation": ["VASP, LAK forces in one displaced cell for Γ phonons, 6 runs (4 atoms, 196 k-points): 34 to 71 s each on 16 vCPUs (AMD EPYC), summing to 5.4 min."]}}